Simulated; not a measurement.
{"formula": "Rb3TaTe2Se2", "space_group": "Fmm2", "property": "effective masses", "method": {"name": "r²SCAN+rVV10 without spin–orbit coupling or phonons, as the bare bands' conductivity masses, averaged over each edge's carriers at 300 K", "program": "The DFT code and BoltzTraP2 26.3.1", "known_error": "In our tests against HSE06 with spin–orbit coupling, r²SCAN's mean masses were 8% off for the electrons of 12 semiconductors and 13% off for the holes of nine, which were mostly too light."}, "notes": ["A carrier's mass is the harmonic mean over directions.", "The distance to the next band is the least at one k-point, among the states within 0.1 eV of the edge.", "Spin–orbit coupling on its heavy atoms can change the masses markedly.", "Coordinates of k are in the reciprocal axes of the conventional cell.", "The remaining notes are on the crystal's structure and ground state.", "The gap in r²SCAN+rVV10 is typically 20 to 30% too narrow, by our tests."], "values": {"electron_mass_mₑ": 1.0, "electron_masses_by_direction_mₑ": {"along b": 0.64, "along a": 1.3, "along c": 1.8}, "electron_density_of_states_mass_mₑ": 1.1, "effective_density_of_conduction_states_at_300_K_per_cm3": 2.9e+19, "conduction_bottom_at": "zone-boundary point k = (0, 0, 1)", "distance_to_the_next_conduction_band_eV": 0.14, "hole_mass_mₑ": 1.1, "hole_masses_by_direction_mₑ": {"along b": 0.64, "along c": 1.1, "along a": 3.2}, "hole_density_of_states_mass_mₑ": 1.2, "effective_density_of_valence_states_at_300_K_per_cm3": 3.3e+19, "valence_top_at": "zone-boundary point k = (0, 0, 1)", "distance_to_the_next_valence_band_eV": 0.1}, "structure": {"cell": {"a": 11.045, "b": 12.858, "c": 8.756}, "sites": [["Rb", "4a", 0, 0, 0], ["Rb", "8b", 0.25, 0.25, 0.0943], ["Ta", "4a", 0, 0, 0.5138], ["Te", "8c", 0, 0.1716, 0.3465], ["Se", "8d", 0.1745, 0, 0.6727]], "relaxed_in": "r²SCAN+rVV10", "starting_structure": "a calculated one from the Open Quantum Materials Database"}, "ground_state": {"method": "r²SCAN+rVV10", "program": "dft", "energy_above_hull_meV_per_atom": 29, "magnetic_order": "none"}, "run_times": {"this_property": ["r²SCAN+rVV10 single point with band energies (8 atoms, 32 k-points, bands at 42 k-points): 25 s on 4 vCPUs (AMD EPYC).", "r²SCAN+rVV10 single point with band energies, 4 runs (8 atoms, 32 k-points): from 12 s (bands at 137 k-points) to 18 s (bands at 320 k-points) on 16 vCPUs (AMD EPYC), summing to 61 s.", "BoltzTraP2, band interpolation and Boltzmann transport (8 atoms, 5 bands, 340 irreducible k-points): 4 s on 4 vCPUs (Intel Xeon).", "Together these used 18 vCPU-minutes."]}}